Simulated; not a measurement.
{"formula": "C4H14F2N2O10P2U2", "space_group": "P-1", "property": "lattice thermal conductivity", "of": {"temperature_K": 300}, "method": {"name": "the phonons' Boltzmann equation with three-phonon, four-phonon and isotope scattering, and wave-like tunnelling between branches, on forces from r²SCAN+rVV10", "program": "The DFT code, phono3py 4.13 and FourPhonon 1.3, with our own scripts for the force constants", "known_error": "In our tests near 300 K, some in PBEsol, crystals that were too anharmonic for this method or had imaginary modes came out at 0.3 to 4 times the measured value."}, "notes": ["An element's sites are numbered in the order in which the structure lists them.", "Wavevectors q are in the reciprocal axes of the conventional cell.", "The vibrations are calculated without spin–orbit coupling, which can shift them with such heavy atoms.", "The remaining notes are on the crystal's structure and ground state.", "Where empty 5f levels set the gap, that in r²SCAN+rVV10 can be far narrower than a hybrid functional's, and we haven't tested it against measurement.", "With spin–orbit coupling a gap in r²SCAN+rVV10 is usually too narrow, so it needn't be nearer the real one than the gap without."], "caution": "Some of these results are doubtful; see the notes after them.", "structure": {"cell": {"a": 6.563, "b": 6.883, "c": 9.009, "alpha": 102.76, "beta": 109.6, "gamma": 97.99}, "sites": [["N", "2i", 0.1791, 0.4077, 0.4887], ["H", "2i", 0.0664, 0.8024, 0.7272], ["H", "2i", 0.11, 0.7979, 0.5437], ["H", "2i", 0.1488, 0.4582, 0.7174], ["H", "2i", 0.2376, 0.4851, 0.4184], ["H", "2i", 0.2718, 0.3609, -0.0226], ["H", "2i", 0.2776, 0.3048, 0.5106], ["H", "2i", 0.3728, 0.6327, 0.7127], ["U", "2i", 0.3159, 0.882, 0.2558], ["C", "2i", 0.0578, 0.703, 0.6123], ["C", "2i", 0.1996, 0.551, 0.6466], ["P", "2i", 0.1807, 0.3303, 0.0927], ["O", "2i", 0.0728, 0.7191, 0.9901], ["O", "2i", 0.0797, 0.889, 0.3123], ["O", "2i", 0.2668, 0.5274, 0.2367], ["O", "2i", 0.2651, 0.1567, 0.1547], ["O", "2i", 0.4394, 0.1262, 0.7879], ["F", "2i", 0.5014, 0.1797, 0.4847]], "relaxed_in": "r²SCAN+rVV10", "starting_structure": "a measured one from the Crystallography Open Database"}, "values": {"conductivity_W_per_m_K": null}, "ground_state": {"method": "r²SCAN+rVV10", "program": "dft", "energy_above_hull_meV_per_atom": 126, "magnetic_order": "none"}, "notes_on_the_results": {"notes": ["The conductivity isn't settled, since the calculation gives its phonons a mean width of 9.1% of their frequencies, which is too wide for the method, whose limit is 8%. That width may be the method's error, since the crystal has stiff bonds, with phonons up to 3299 cm⁻¹, and where such bonds swing, as in a molecular ion, this method can overstate four-phonon scattering. Without four-phonon scattering, whose calculated rates are unsure once they are so high, the mean width would be 3.8%. The fitted force constants give no imaginary phonon.", "Much of the heat would pass by tunnelling between modes, which this method overestimates in a crystal of weakly bound layers, chains or molecules. The solution itself came to 1.09 W/(m K), as a mean over directions. That and the figures below may be far off, and count as no values. In our tests, crystals that were too anharmonic mostly came out at 0.4 to 0.9 times their measured conductivities, but CuI at 4 times. The force constants were fitted to the forces in 142 randomly displaced supercells, with Born charges found by perturbation theory with r²SCAN.", "By direction, the solution came to 0.92 W/(m K) along a, 1.20 along b and 1.10 along c, and its principal values are 0.90, 1.10 and 1.26. The lowest lies 16° from a. The lowest isn't settled, since much of it is tunnelling between modes, which this method overestimates across weakly bound layers or chains.", "The heat capacity is 1.89 MJ/(m³ K). In displacements as large as classical thermal motion's, the cubic forces are 15% of the harmonic ones. The strongest bonds set that figure, which says little of a loosely held atom. Over all the modes, most of which carry little heat, the phonons' widths are on average 9.1% of their frequencies, and would be 3.8% without four-phonon scattering. Four-phonon collisions make 34% of the scattering of those that carry the heat.", "Half of the heat is carried by phonons below 48 cm⁻¹, and nine tenths below 286, in a spectrum that reaches 3299 and whose widest gap runs from 1654 to 2488. Half is carried by free paths of over 2.5 nm, in modes that hold 2.1% of the heat capacity. Half is carried by phonons that are faster than 1.5 km/s, and half by those that live longer than 1.5 ps. These medians follow whichever modes still carry the heat, so more scattering can raise them.", "By frequency, in steps of 100 cm⁻¹ from zero, the shares of the heat are 72, 11, 8, 2, 1 and 1%, with 4% above 600. By branch, counted from the lowest at each wavevector, the first 6 carry 16, 19, 22, 5, 3 and 2%, and the other 102 together 33%.", "These are the 8 modes with the largest shares of the heat on this mesh of 125 wavevectors, each with its number of equivalent wavevectors, its frequency, speed and lifetime, and their joint share: branch 3 at q = (1/5, 0, −1/5), ×2, 29 cm⁻¹, 2.4 km/s, 8.4 ps, 5.0%; branch 3 at q = (0, 1/5, 0), ×2, 48 cm⁻¹, 3.7 km/s, 3.3 ps, 4.5%; branch 2 at q = (1/5, 0, −1/5), ×2, 19 cm⁻¹, 1.5 km/s, 11 ps, 2.6%; branch 1 at q = (1/5, 0, 0), ×2, 16 cm⁻¹, 2.1 km/s, 5.7 ps, 2.4%; branch 2 at q = (1/5, −1/5, 0), ×2, 30 cm⁻¹, 2.0 km/s, 4.7 ps, 1.9%; branch 1 at q = (0, 1/5, −1/5), ×2, 19 cm⁻¹, 1.7 km/s, 6.3 ps, 1.8%; branch 3 at q = (1/5, 0, 0), ×2, 35 cm⁻¹, 2.4 km/s, 3.0 ps, 1.8%; branch 2 at q = (1/5, 0, 0), ×2, 25 cm⁻¹, 2.0 km/s, 3.5 ps, 1.5%. The modes nearest Γ also stand for the longer waves that the mesh misses, so their shares, and those of the lowest frequencies, depend on the mesh. The four-phonon rates are sampled at random, so the lifetime and share of a mode that is scattered mostly that way can be far off.", "It would be 27% higher without four-phonon scattering, the same with one isotope of each element, and the same by relaxation times. Tunnelling between modes gives 68% of it, or 0.74 W/(m K), which is left out of the shares of the heat above. Our own correction for the longest sound waves, which phono3py's mesh samples poorly, gives 5% of the conductivity. In grains of 100 nm, whose walls scatter every phonon, it is 1.07 W/(m K), or 98% as much. That includes 0.74 W/(m K) of tunnelling, which was calculated again with the walls' scattering added to the modes' widths. Of the heat in those grains, tunnelling aside, half is carried below 48 cm⁻¹ and nine tenths below 293, and the lowest three branches carry 55%. Tunnelling isn't calculated again for the mean values without four-phonon scattering and with one isotope of each element, but is held at 0.74 W/(m K).", "By the fitted force constants, the lowest optical mode at Γ is 55 cm⁻¹, with 35% of its kinetic energy on U, 30% on O (10% on O2) and 14% on C; and the lowest mode of the waves that double the cell, at q = (0, 0, 1/2), is 22 cm⁻¹, with 60% of its kinetic energy on U, 17% on O and 11% on F. Under 40 cm⁻¹ the fit can be off by tens of cm⁻¹, and can hide a weak instability. A mode can be low because its atoms are heavy, so these shares needn't show which atom is held most loosely.", "At 300 K its phonons are strongly damped. Heat then also shifts their frequencies, which is left out, and can change the value by a third or more. The widths and the four-phonon share may be too high, and the conductivity too low, since the crystal has stiff bonds, with phonons up to 3299 cm⁻¹, and where such bonds swing, as in a molecular ion, this method can overstate four-phonon scattering. Hydrogen's zero-point motion is large, and its effect on the force constants is left out. In our test, r²SCAN gave LiH 1.5 times its measured conductivity, and NaH 3 times a pressed pellet's.", "A separate calculation of its harmonic spectrum, by frozen waves, found no imaginary mode at its own wavevectors."]}, "run_times": {"this_property": ["Drawing of randomly displaced supercells: 13 s on 4 vCPUs (AMD EPYC).", "r²SCAN+rVV10 single point, 146 runs: from 6 s (108 atoms, 4 k-points) to 70 s (180 atoms, 6 k-points) on 16 vCPUs, summing to 45 min.", "r²SCAN DFPT permittivity and Born charges with their ground state (36 atoms, 48 k-points, 4×4×4 k-mesh for the field's response in a reduced basis): 3.2 min on 16 vCPUs (AMD EPYC).", "phono3py and FourPhonon, phonon Boltzmann transport with three-phonon scattering and randomly sampled four-phonon processes, after a fit of force constants to given forces (36 atoms, 125 three-phonon q-points): 55 min on 32 vCPUs (AMD EPYC).", "Together these used 42 vCPU-hours."]}}